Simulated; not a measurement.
{"formula": "KInNbCl6", "space_group": "P-31c", "property": "relaxed structure and formation energy", "method": {"name": "r²SCAN+rVV10", "program": "dft"}, "notes": ["A learned potential took the relaxation's first steps, and DFT finished it. No distortion of lower symmetry was looked for, except any that an order of spins or orbitals brings, so the crystal may be unstable against one.", "The hull is built from a list of measured and predicted phases of these elements, in the same method. Most of those were relaxed by a learned potential and then loosely by DFT, which in a few left the potential's cell as it was.", "In our tests the cohesive energies of 22 transition metals missed by 0.4 eV per atom on average, and a compound carries its elements' errors in proportion.", "The formation energy is relative to bcc K, fcc In, bcc Nb and Cl₂ molecules.", "Our list of phases has no other structure of this formula, so none was compared.", "Without a U, the gap in r²SCAN+rVV10 of a compound with moments on an open d shell can be several times too narrow.", "r²SCAN+rVV10 can choose the wrong magnetic order, or give one to a crystal that really has none."], "caution": "Some of these results are doubtful; see the notes after them.", "values": {"formation_energy_eV_per_atom": -1.613, "energy_above_hull_meV_per_atom": 106, "cohesive_energy_eV_per_atom": 3.64, "band_gap_eV": 0.23, "gap_is_direct": false, "least_direct_gap_eV": 0.35, "density_g_per_cm3": 2.84, "volume_Å3_per_atom": 29.85, "magnetic_order": "ferromagnetic", "kind_of_order_is_decided_in_this_method": false, "net_moment_μB_per_formula_unit": 1.0, "dimensions_of_bonding": 3, "is_polar": false, "nearest_neighbours_Å": {"Nb–Cl": 2.43, "In–Cl": 3.05, "K–Cl": 3.09}, "neighbours": {"K": "6 Cl at 3.09 Å [KCl₆ octahedron, angles 81 to 99°]", "In": "6 Cl at 3.05 Å", "Nb": "6 Cl at 2.43 Å [NbCl₆ octahedron]", "Cl": "1 Nb at 2.43 Å, 1 In at 3.05 Å and 1 K at 3.09 Å"}, "lowest_mixture_of_other_formulas": [{"formula": "Nb3Cl8", "space_group": "P-3m1", "share_of_atoms": 0.407, "formation_energy_eV_per_atom": -1.655, "structure_is_from": "the Materials Project"}, {"formula": "KInCl3", "space_group": "P-3", "share_of_atoms": 0.37, "formation_energy_eV_per_atom": -1.758, "structure_is_by_analogy": true}, {"formula": "K3InCl6", "space_group": "P2_1/c", "share_of_atoms": 0.123, "formation_energy_eV_per_atom": -2.017, "structure_is_from": "the Materials Project"}, {"formula": "InCl3", "space_group": "C2/m", "share_of_atoms": 0.099, "formation_energy_eV_per_atom": -1.461, "structure_is_by_analogy": true}], "energy_above_that_mixture_meV_per_atom": 106}, "structure": {"cell": {"a": 7.368, "c": 11.429}, "sites": [["K", "2b", 0, 0, 0], ["In", "2c", "1/3", "2/3", 0.25], ["Nb", "2d", "2/3", "1/3", 0.25], ["Cl", "12i", 0.0627, 0.3971, 0.6285]], "relaxed_in": "r²SCAN+rVV10", "before_relaxation": {"source": "a calculated one from the Alexandria database", "space_group": "P-31c", "cell": {"a": 7.428, "c": 12.414}, "sites": [["K", "2b", 0, 0, 0], ["In", "2c", "1/3", "2/3", 0.25], ["Nb", "2d", "2/3", "1/3", 0.25], ["Cl", "12i", 0.0621, 0.3971, 0.6374]]}}, "notes_on_the_results": {"notes": ["Through its 6 Cl, In shares edges with 3 Nb. Through its 6 Cl, Nb shares edges with 3 In. That count leaves out K.", "The magnetic order is undecided, since the lowest states are too close to rank with confidence.", "The gap depends on the order: in r²SCAN+rVV10 and on the same k-points, another state, with opposed spins and no net moment, has a gap that is 0.07 eV wider.", "A distortion to a lower symmetry strains the crystal by up to 0.9% and shifts atoms by up to 0.08 Å, which is averaged out in the structure that is given. Before that averaging, Nb has 6 Cl (2 at 2.41, 2 at 2.43 and 2 at 2.45 Å).", "The band gap is indirect, from L to Γ. Both edges of the gap belong to the majority spin. The least direct gap within one spin lies at L."], "on_the_method": {"known_error": "On compounds with a large volume per atom in our tests, it missed measured formation enthalpies by 0.06 eV per atom and volumes by 1.7% on average. Its competing phases and elements may have used any of our builds. Put on one zero, their energies agreed within 0.13 meV per atom in nine of ten, but about one magnetic run in fifty ended in another state."}}, "run_times": {"relaxation_and_ground_state": ["The learned potential PET-MAD, first guess at the structure, which DFT may not use (18 atoms): 13 s on 4 vCPUs (AMD EPYC).", "r²SCAN+rVV10 single point, 2 runs (18 atoms): 17 s (75 k-points, light settings) and 28 s (18 k-points, spin-polarised) on 4 vCPUs (Intel Xeon).", "r²SCAN+rVV10 single point, 24 runs (spin-polarised): from 5 s (18 atoms, 48 k-points, light settings) to 84 s (36 atoms, 48 k-points, light settings) on 16 vCPUs, summing to 13 min.", "r²SCAN+rVV10 relaxation, 8 runs (spin-polarised): from 17 s (18 atoms, 75 k-points, 2 steps) to 9.1 min (36 atoms, 24 k-points, 19 steps) on 16 vCPUs (Intel Xeon), summing to 15 min.", "r²SCAN+rVV10 single point, 3 runs (spin-polarised, light settings): from 24 s (18 atoms, 100 k-points) to 64 s (36 atoms, 50 k-points) on 16 vCPUs (Intel Xeon), summing to 1.9 min.", "r²SCAN+rVV10 single point with band energies, 2 runs (18 atoms, 75 k-points, spin-polarised): 39 s (bands at 55 k-points) and 63 s (bands at 110 k-points) on 16 vCPUs (Intel Xeon).", "Together these used 8.3 vCPU-hours."]}}